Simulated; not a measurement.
{"formula": "Na3Mg(CO3)(PO4)", "space_group": "P2_1/m", "property": "band gap under pressure", "method": {"name": "r²SCAN, from cells of slightly less and more volume with the shape and atoms relaxed, at 0 K", "program": "dft", "known_error": "In our tests of r²SCAN on nine mostly stiff crystals without moments, the gap's dE/d ln V was on average 1.0 eV from the measured one and its dE/dP 7 meV per GPa, though a soft crystal's error per GPa can be many times that."}, "notes": ["The remaining notes are on the crystal's structure and ground state.", "The gap in r²SCAN is typically 20 to 30% too narrow, by our tests."], "caution": "The crystal's structure or ground state is in some doubt; see the notes after the results.", "structure": {"cell": {"a": 5.126, "b": 6.606, "c": 8.805, "beta": 90.31}, "sites": [["Na", "2e", 0.2367, 0.25, 0.0815], ["Na", "4f", 0.2517, 0.505, 0.7349], ["Mg", "2e", 0.7834, 0.25, 0.6467], ["C", "2e", 0.7313, 0.25, 0.936], ["P", "2e", 0.2939, 0.25, 0.415], ["O", "2e", 0.1503, 0.25, 0.5674], ["O", "2e", 0.5268, 0.25, 0.8499], ["O", "2e", 0.5914, 0.25, 0.4467], ["O", "2e", 0.7104, 0.25, 0.0812], ["O", "2e", 0.9576, 0.25, 0.8728], ["O", "4f", 0.2231, 0.0623, 0.3189]], "relaxed_in": "r²SCAN", "starting_structure": "a calculated one from the Materials Project"}, "values": {"gap_slope_with_pressure_meV_per_GPa": 65.4, "gap_slope_with_log_volume_eV": -4.4, "least_direct_gap_slope_with_log_volume_eV": -4.44, "hydrostatic_bulk_modulus_GPa": 67.3}, "ground_state": {"method": "r²SCAN", "program": "dft", "energy_above_hull_meV_per_atom": 0, "band_gap_eV": 5.35, "magnetic_order": "none"}, "notes_on_the_results": {"notes": ["With 2% less and more volume (steps of 0.02 in ln V), and the shape and atoms relaxed, the pressure changes by +1.41 and −1.28 GPa, which is a bulk modulus of 67.3 GPa. Each 1% of volume changes a by 0.46%, b by 0.38% and c by 0.15%, and the angles too.", "The r²SCAN gap changes by +88 meV when squeezed and by −88 meV when stretched, so dE/d ln V is −4.40 eV and dE/dP is 65.4 meV per GPa.", "The least direct gap changes by +88 meV when squeezed and by −89 meV when stretched, so its dE/d ln V is −4.44 eV and its dE/dP is 65.9 meV per GPa.", "The remaining notes are on the crystal's structure and ground state.", "Learned potentials relaxed some other structures of this formula and put them higher, and DFT didn't calculate them, so one may still be lower."]}, "run_times": {"this_property": ["r²SCAN relaxation in a fixed cell, 7 runs (26 atoms, 120 k-points): from 14 s (2 steps) to 29 s (5 steps) on 16 vCPUs (AMD EPYC), summing to 2.5 min.", "r²SCAN single point with band energies, 3 runs (26 atoms, 36 k-points, bands at 57 k-points): 9 to 13 s each on 16 vCPUs (AMD EPYC), summing to 32 s.", "Together these used 49 vCPU-minutes."]}}